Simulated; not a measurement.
{"subject": "A step of wet etching: the Si–O bond of Si(OSiH₃)₂F–OSiH₃, attacked in water by HF with HCl, with 3 further water molecules", "context": "The cluster is a free molecule that stands for one site of SiO₂, with no lattice to hold it. The etchant is met in HF–HCl cleans. Clusters and etchants are crossed systematically, so this needn't be a workable etch, and one step's rate isn't a film's etch rate.", "cluster_smiles": "F[Si:1](O[SiH3])(O[SiH3])[O:2][SiH3]", "etchant_smiles": "[FH:3].Cl", "numbered_atoms": "1 is the centre, 2 leaves it, and 3 or an atom like it attacks. Protons on N, O, S and halogens are free to move, so the names are of the starting forms.", "total_charge": 0, "method": {"search": "A learned potential (OrbMol-v2), with a correction for the solvent that we fitted to DFT, searched at random for the complexes, intermediates and saddles, with protons passing directly or by way of the other molecules. It kept only paths on which the named etchant breaks the named bond, though a water may bind the centre too, and which leave the cluster's other bonds whole. So an attack by another of the molecules, on another bond or on a capping group may be faster. Most of that search ran on a quicker network that we taught to copy the potential, which then refined the lowest. All structures are closed shells, so no path by way of radicals, or of the solid's own electrons and holes, was searched.", "structures_and_vibrations": "B3LYP-D4 in PySCF, in a C-PCM continuum of water with SMD's radii (but at least 2 Å for metals), then converged the lowest candidates, followed each saddle downhill to both its ends by relaxations in short steps, and gave the vibrations, by differences of its forces. Its basis is def2-SVP on H to F, and def2-TZVP on heavier atoms without the main groups' f functions, with diffuse functions on N, chalcogens and halogens. Every structure, vibration and energy here is from DFT or beyond. ", "energies": "Final energies are single points by PySCF, in the def2-TZVPD basis with density fitting, in SMD's continuum of water at 25 °C, with SMD18's radii for Br and I and at least 2 Å for each metal. Elements past Kr have def2's scalar-relativistic core potentials, and there is no other relativity, no spin–orbit coupling and no counterpoise correction. The second continuum is C-PCM, with 1.2 times the van der Waals radii (1.32 Å for H, and at least 2.4 Å for metals) and no surface tensions. The values in a vacuum are on the same structures. There most ions with two or more negative charges don't bind their last electrons, which only the basis holds in. CCSD(T) is a composite estimate of its basis limit in a vacuum, with ωB97M-V's solvation energy added: Hartree–Fock in quadruple zeta, MP2's correlation extrapolated from triple and quadruple zeta (both by PySCF), and Psi4's DLPNO-CCSD(T) less its local MP2 in triple zeta, with its normal cut-offs, but for a tight one on pairs and looser ones on triples. The bases are jun-cc-pV(n+d)Z for H, B to F and Al to Cl, cc-pwCVnZ for the d block, and aug-cc-pwCVnZ less its highest diffuse shell for the heavier p block, with core potentials from Cu on. The d block's outer cores and the heavier p block's d shells are correlated, and other cores are frozen. On 14 small reactions of ours, the local approximation was 0.014 eV (0.6% of their mean size) from canonical CCSD(T) on average, and at most 0.04 eV (3%), and bound every complex a little too weakly.", "charges_and_bond_orders": "Charges, Wiberg's bond orders (both in intrinsic atomic orbitals) and frontier levels are ωB97M-V's in SMD. Atoms are numbered by their lines in that point's own structure, and angles are in degrees.", "free_energies": "A free energy adds to each method's energy the zero-point and thermal terms of a rigid rotor and harmonic oscillator, with Grimme's free-rotor entropy for soft modes, at 1 mol/L. Each state is the lowest arrangement that was found for it, with no symmetry number or entropy of conformers, so values are for one bond. Changes of conformer and of hydrogen bonds, the moves of protons away from an intermediate's centre or within the reactants' and products' complexes, and a metal's uptake of water are all taken to be fast.", "barriers_and_rates": "The barrier is the largest rise in free energy along the path, from the separate reactants, their complex, or any intermediate that is reached before that rise's top. B3LYP-D4, with estimated thermal terms, judges which minima off the path are so reached. But where such a minimum seemed deep enough to raise the barrier, and its way in lay within about 30 kJ/mol of that top, ωB97M-V at 25 °C settles it for all methods. Every method's barrier is along the path that is lowest by ωB97M-V, which needn't be its own lowest. Rates are Eyring's, with no tunnelling or recrossing. The continuum is that of pure water at 25 °C at every temperature, which is a rough stand-in for a hot or concentrated bath, and its own entropy is counted in the energy. Bringing molecules together costs a gas's entropy here, so a barrier from the separate reactants probably grows too fast with temperature, by roughly 15 kJ/mol in 100 K, and these rates give no reliable activation energy."}, "known_errors": "These calculations missed their check against measurements, in every method. On 31 measured rates of molecules in water, ωB97M-V's barriers are 13 kJ/mol (17%) off on average, which is over a hundredfold in rate. It orders 49 of 53 clearly different pairs of molecules' rates rightly, but its differences are about as far off as the measured ones are large. Against 19 etch rates of Si, Ge and their compounds, each taken as one site's barrier, it's 27 kJ/mol (30%) off, and orders only 16 of 21 clear pairs rightly, so it doesn't predict selectivities. Its 22 activation energies are 30 kJ/mol (51%) too low on average. No molecule tested an oxidation, fluoride's attack on Si, or any bond of Si or Ge but Si–O, and nothing tested HfO₂, ZrO₂, a low-k film or any III–V compound but AlN. For Si–O bonds, ωB97M-V's barriers are 13 kJ/mol (19%) too high on average for four methylsiloxanes with H₃O⁺ and OH⁻, but 30 (30%) too low against six etch rates of silica. In our own tests, three new searches in place of the one, with an earlier and less thorough way of following them up, moved 102 barriers by 4 kJ/mol (6%) on average, 13 of them by over 10, and by at most 26. Converging and vibrating the structures again in a triple-zeta basis on every atom moved 21 smaller cases' barriers by 1.2 kJ/mol (1.4%) on average, and by at most 4. The forces leave out the grid's response. Adding it, on a finer grid, moved 34 structures' free energies by 0.3 kJ/mol on average (0.4% of a typical barrier), and by at most 3.", "separate_reactants": {"about": "The zero of every level is the cluster alone at 1 mol/L, and the etchant together with its waters at 1 mol/L, each in the continuum. That leaves out the coming together of Cl⁻, H₃O⁺ and HF from a dilute bath, whose free energy is +45 kJ/mol by ωB97M-V at 1 mol/L, from three waters round each.", "cluster": {"centre": "Si2", "centre's_charge": 2.02, "centre's_neighbours": [{"atoms": "Si2–O7", "group": "O(Si), which leaves", "length_ang": 1.605, "bond_order": 0.75, "charge": -1.02, "hydrogen_bonds_accepted": 0}, {"atoms": "Si2–F1", "group": "F", "length_ang": 1.605, "bond_order": 0.63, "charge": -0.58, "hydrogen_bonds_accepted": 0, "angle_from_the_leaving_atom": 107}, {"atoms": "Si2–O3", "group": "O(Si)", "length_ang": 1.606, "bond_order": 0.75, "charge": -1.02, "hydrogen_bonds_accepted": 0, "angle_from_the_leaving_atom": 112}, {"atoms": "Si2–O5", "group": "O(Si)", "length_ang": 1.606, "bond_order": 0.75, "charge": -1.02, "hydrogen_bonds_accepted": 0, "angle_from_the_leaving_atom": 112}], "highest_filled_eV": -11.24, "lowest_empty_eV": 0.705}, "etchant_with_its_waters": {"molecules": "Cl⁻ + HF + H₃O⁺ + 2 H₂O", "highest_filled_eV": -9.801, "imaginary_modes_counted_as_real_per_cm": ["38i"]}}, "mechanism": "associative: the centre takes a new group, and the bond breaks afterwards", "lowest_path_found": [{"point": "the reactants' complex", "molecules": "Si₄H₉O₃F + HF + Cl⁻ + H₃O⁺ + 2 H₂O", "free_energy_at_25_C_kJ_per_mol": {"ωB97M-V": 24.6, "PBE0-D3(BJ)": 29.8, "r²SCAN-D4": 29.9, "LC-ωPBE-D3(BJ)": 26.5, "ωB97M-V in C-PCM": 32.4}, "energy_without_thermal_terms_by_ωB97M-V_kJ_per_mol": -49.0, "centre": "Si2", "centre's_charge": 2.0, "centre's_neighbours": [{"atoms": "Si2–O7", "group": "O(Si), which leaves", "length_ang": 1.601, "bond_order": 0.76, "charge": -1.01, "hydrogen_bonds_accepted": 0}, {"atoms": "Si2–F1", "group": "F", "length_ang": 1.609, "bond_order": 0.62, "charge": -0.58, "hydrogen_bonds_accepted": 0, "angle_from_the_leaving_atom": 106}, {"atoms": "Si2–O3", "group": "O(Si)", "length_ang": 1.6, "bond_order": 0.76, "charge": -1.01, "hydrogen_bonds_accepted": 0, "angle_from_the_leaving_atom": 115}, {"atoms": "Si2–O5", "group": "O(Si)", "length_ang": 1.623, "bond_order": 0.72, "charge": -1.01, "hydrogen_bonds_accepted": 1, "angle_from_the_leaving_atom": 113}]}, {"point": "saddle 1", "what": "Between the two ends of its descents, Si2–F9 forms and H23 moves from F9 to O12.", "unstable_mode_per_cm": "184i", "that_mode_mostly_changes": ["Si2–F9", "F9–H23"], "free_energy_at_25_C_kJ_per_mol": {"ωB97M-V": 60.0, "PBE0-D3(BJ)": 68.1, "r²SCAN-D4": 61.7, "LC-ωPBE-D3(BJ)": 65.3, "ωB97M-V in C-PCM": 74.6}, "energy_without_thermal_terms_by_ωB97M-V_kJ_per_mol": -19.9, "centre": "Si2", "centre's_charge": 1.95, "centre's_neighbours": [{"atoms": "Si2–O7", "group": "O(Si), which leaves", "length_ang": 1.62, "bond_order": 0.75, "charge": -1.0, "hydrogen_bonds_accepted": 0}, {"atoms": "Si2–F1", "group": "F", "length_ang": 1.645, "bond_order": 0.57, "charge": -0.61, "hydrogen_bonds_accepted": 0, "angle_from_the_leaving_atom": 98}, {"atoms": "Si2–O3", "group": "O(Si)", "length_ang": 1.634, "bond_order": 0.72, "charge": -1.0, "hydrogen_bonds_accepted": 1, "angle_from_the_leaving_atom": 121}, {"atoms": "Si2–O5", "group": "O(Si)", "length_ang": 1.652, "bond_order": 0.68, "charge": -0.99, "hydrogen_bonds_accepted": 1, "angle_from_the_leaving_atom": 118}, {"atoms": "Si2–F9", "group": "F", "length_ang": 2.148, "bond_order": 0.21, "charge": -0.58, "hydrogen_bonds_accepted": 1, "angle_from_the_leaving_atom": 82}], "other_changing_bonds": [{"atoms": "F9–H23", "length_ang": 1.278, "bond_order": 0.29}, {"atoms": "O12–H23", "length_ang": 1.098, "bond_order": 0.53}]}, {"point": "intermediate 1", "what": "an adduct", "molecules": "Si₄H₉O₃F₂⁻ + Cl⁻ + 2 H₃O⁺ + H₂O", "free_energy_at_25_C_kJ_per_mol": {"ωB97M-V": 44.5, "PBE0-D3(BJ)": 55.4, "r²SCAN-D4": 45.4, "LC-ωPBE-D3(BJ)": 53.4, "ωB97M-V in C-PCM": 60.5}, "energy_without_thermal_terms_by_ωB97M-V_kJ_per_mol": -44.9, "centre": "Si2", "centre's_charge": 1.94, "centre's_neighbours": [{"atoms": "Si2–O7", "group": "O(Si), which leaves", "length_ang": 1.653, "bond_order": 0.71, "charge": -1.01, "hydrogen_bonds_accepted": 0}, {"atoms": "Si2–F1", "group": "F", "length_ang": 1.742, "bond_order": 0.45, "charge": -0.61, "hydrogen_bonds_accepted": 0, "angle_from_the_leaving_atom": 90}, {"atoms": "Si2–O3", "group": "O(Si)", "length_ang": 1.689, "bond_order": 0.64, "charge": -0.98, "hydrogen_bonds_accepted": 1, "angle_from_the_leaving_atom": 121}, {"atoms": "Si2–O5", "group": "O(Si)", "length_ang": 1.689, "bond_order": 0.64, "charge": -0.98, "hydrogen_bonds_accepted": 1, "angle_from_the_leaving_atom": 121}, {"atoms": "Si2–F9", "group": "F", "length_ang": 1.688, "bond_order": 0.51, "charge": -0.64, "hydrogen_bonds_accepted": 0, "angle_from_the_leaving_atom": 91}]}, {"point": "saddle 2", "what": "Between the two ends of its descents, H26 moves from O11 to O7.", "unstable_mode_per_cm": "487i", "that_mode_mostly_changes": ["O7–H26", "O11–H26"], "free_energy_at_25_C_kJ_per_mol": {"ωB97M-V": 50.4, "PBE0-D3(BJ)": 55.0, "r²SCAN-D4": 48.4, "LC-ωPBE-D3(BJ)": 53.2, "ωB97M-V in C-PCM": 59.2}, "energy_without_thermal_terms_by_ωB97M-V_kJ_per_mol": -24.3, "centre": "Si2", "centre's_charge": 1.96, "centre's_neighbours": [{"atoms": "Si2–O7", "group": "O(Si), which leaves", "length_ang": 1.821, "bond_order": 0.46, "charge": -0.91, "hydrogen_bonds_accepted": 1}, {"atoms": "Si2–F1", "group": "F", "length_ang": 1.629, "bond_order": 0.61, "charge": -0.58, "hydrogen_bonds_accepted": 0, "angle_from_the_leaving_atom": 88}, {"atoms": "Si2–O3", "group": "O(Si)", "length_ang": 1.643, "bond_order": 0.7, "charge": -1.01, "hydrogen_bonds_accepted": 0, "angle_from_the_leaving_atom": 88}, {"atoms": "Si2–O5", "group": "O(Si)", "length_ang": 1.671, "bond_order": 0.65, "charge": -0.99, "hydrogen_bonds_accepted": 1, "angle_from_the_leaving_atom": 91}, {"atoms": "Si2–F9", "group": "F", "length_ang": 1.711, "bond_order": 0.5, "charge": -0.6, "hydrogen_bonds_accepted": 1, "angle_from_the_leaving_atom": 177}], "other_changing_bonds": [{"atoms": "O7–H26", "length_ang": 1.239, "bond_order": 0.38}, {"atoms": "O11–H26", "length_ang": 1.182, "bond_order": 0.44}], "other_imaginary_modes_counted_as_real_per_cm": ["10i"]}, {"point": "intermediate 2", "what": "an adduct", "molecules": "Si₄H₁₀O₃F₂ + Cl⁻ + H₃O⁺ + 2 H₂O", "free_energy_at_25_C_kJ_per_mol": {"ωB97M-V": 43.7, "PBE0-D3(BJ)": 52.5, "r²SCAN-D4": 49.5, "LC-ωPBE-D3(BJ)": 49.2, "ωB97M-V in C-PCM": 47.2}, "energy_without_thermal_terms_by_ωB97M-V_kJ_per_mol": -33.9, "centre": "Si2", "centre's_charge": 1.98, "centre's_neighbours": [{"atoms": "Si2–O7", "group": "OH(Si), which leaves", "length_ang": 1.949, "bond_order": 0.35, "charge": -0.83, "hydrogen_bonds_accepted": 0}, {"atoms": "Si2–F1", "group": "F", "length_ang": 1.664, "bond_order": 0.56, "charge": -0.61, "hydrogen_bonds_accepted": 0, "angle_from_the_leaving_atom": 176}, {"atoms": "Si2–O3", "group": "O(Si)", "length_ang": 1.644, "bond_order": 0.69, "charge": -1.0, "hydrogen_bonds_accepted": 1, "angle_from_the_leaving_atom": 88}, {"atoms": "Si2–O5", "group": "O(Si)", "length_ang": 1.633, "bond_order": 0.7, "charge": -1.01, "hydrogen_bonds_accepted": 0, "angle_from_the_leaving_atom": 84}, {"atoms": "Si2–F9", "group": "F", "length_ang": 1.626, "bond_order": 0.61, "charge": -0.57, "hydrogen_bonds_accepted": 1, "angle_from_the_leaving_atom": 85}]}, {"point": "saddle 3", "what": "Between the two ends of its descents, Si2–O7 breaks.", "unstable_mode_per_cm": "134i", "that_mode_mostly_changes": ["Si2–O7"], "free_energy_at_25_C_kJ_per_mol": {"ωB97M-V": 42.8, "PBE0-D3(BJ)": 53.6, "r²SCAN-D4": 50.7, "LC-ωPBE-D3(BJ)": 51.4, "ωB97M-V in C-PCM": 45.0}, "energy_without_thermal_terms_by_ωB97M-V_kJ_per_mol": -31.7, "note": "By ωB97M-V, with the thermal terms, it lies under a neighbouring minimum, and so is no barrier from that side.", "centre": "Si2", "centre's_charge": 2.01, "centre's_neighbours": [{"atoms": "Si2–O7", "group": "OH(Si), which leaves", "length_ang": 2.265, "bond_order": 0.2, "charge": -0.86, "hydrogen_bonds_accepted": 0}, {"atoms": "Si2–F1", "group": "F", "length_ang": 1.633, "bond_order": 0.59, "charge": -0.6, "hydrogen_bonds_accepted": 0, "angle_from_the_leaving_atom": 176}, {"atoms": "Si2–O3", "group": "O(Si)", "length_ang": 1.624, "bond_order": 0.73, "charge": -1.0, "hydrogen_bonds_accepted": 1, "angle_from_the_leaving_atom": 82}, {"atoms": "Si2–O5", "group": "O(Si)", "length_ang": 1.611, "bond_order": 0.74, "charge": -1.01, "hydrogen_bonds_accepted": 0, "angle_from_the_leaving_atom": 80}, {"atoms": "Si2–F9", "group": "F", "length_ang": 1.607, "bond_order": 0.63, "charge": -0.56, "hydrogen_bonds_accepted": 1, "angle_from_the_leaving_atom": 80}]}, {"point": "the products' complex", "molecules": "Si₃H₆O₂F₂ + SiH₄O + Cl⁻ + H₃O⁺ + 2 H₂O", "free_energy_at_25_C_kJ_per_mol": {"ωB97M-V": 27.0, "PBE0-D3(BJ)": 33.7, "r²SCAN-D4": 31.9, "LC-ωPBE-D3(BJ)": 32.0, "ωB97M-V in C-PCM": 33.9}, "energy_without_thermal_terms_by_ωB97M-V_kJ_per_mol": -45.9, "centre": "Si2", "centre's_charge": 2.06, "centre's_neighbours": [{"atoms": "Si2–O7", "group": "OH(Si), which leaves", "length_ang": 3.125, "bond_order": 0, "charge": -0.86, "hydrogen_bonds_accepted": 1}, {"atoms": "Si2–F1", "group": "F", "length_ang": 1.597, "bond_order": 0.64, "charge": -0.57, "hydrogen_bonds_accepted": 0}, {"atoms": "Si2–O3", "group": "O(Si)", "length_ang": 1.591, "bond_order": 0.77, "charge": -1.01, "hydrogen_bonds_accepted": 0}, {"atoms": "Si2–O5", "group": "O(Si)", "length_ang": 1.583, "bond_order": 0.78, "charge": -1.01, "hydrogen_bonds_accepted": 0}, {"atoms": "Si2–F9", "group": "F", "length_ang": 1.603, "bond_order": 0.64, "charge": -0.58, "hydrogen_bonds_accepted": 0}]}], "barrier": {"at_25_C_kJ_per_mol": {"ωB97M-V": 60.0, "PBE0-D3(BJ)": 68.1, "r²SCAN-D4": 61.7, "LC-ωPBE-D3(BJ)": 65.3, "ωB97M-V in C-PCM": 74.6}, "range_over_the_methods_kJ_per_mol": 14.6, "that_range_as_percent_of_ωB97M-V's_barrier": 24, "by_ωB97M-V_it_runs": "from the separate reactants to saddle 1", "its_parts_by_ωB97M-V_kJ_per_mol": {"energy_in_a_vacuum": -36.0, "the_continuum": 16.1, "zero_point_energy": 16.6, "thermal_enthalpy": -3.0, "minus_T_times_entropy": 66.3}, "the_same_rise_by_the_structures'_B3LYP-D4_kJ_per_mol": 69.0}, "rates": [{"celsius": 25, "barrier_by_ωB97M-V_kJ_per_mol": 60.0, "log10_of_the_rate_per_second_with_1_mol_per_L_of_etchant_with_its_parts_together": {"ωB97M-V": 2.3, "PBE0-D3(BJ)": 0.9, "r²SCAN-D4": 2.0, "LC-ωPBE-D3(BJ)": 1.3, "ωB97M-V in C-PCM": -0.3}}, {"celsius": 80, "barrier_by_ωB97M-V_kJ_per_mol": 71.6, "log10_of_the_rate_per_second_with_1_mol_per_L_of_etchant_with_its_parts_together": {"ωB97M-V": 2.3, "PBE0-D3(BJ)": 1.1, "r²SCAN-D4": 2.0, "LC-ωPBE-D3(BJ)": 1.5, "ωB97M-V in C-PCM": 0.1}}], "net_reaction": {"about": "That bond's reaction with the neutral reagent, between separate molecules in the continuum with no explicit water, each at 1 mol/L but for water, which is pure. Against eight measured equilibria, ωB97M-V's net reactions are 28 kJ/mol (109%) too favourable for the four in which HF replaces a borate's OH, and 6 (47%) off on average for the rest. Against the NBS tables (Wagman et al., J. Phys. Chem. Ref. Data 11, Suppl. 2, 1982), ωB97M-V in SMD hydrates a lone HF 14 kJ/mol (43%) too weakly, and a water 4 kJ/mol (16%) too strongly, which by itself makes the side with HF too high.", "smiles": "F + F[Si](O[SiH3])(O[SiH3])O[SiH3] >> F[Si](F)(O[SiH3])O[SiH3] + O[SiH3]", "free_energy_at_25_C_kJ_per_mol": {"ωB97M-V": -23.7, "PBE0-D3(BJ)": -21.8, "r²SCAN-D4": -26.6, "LC-ωPBE-D3(BJ)": -19.7, "CCSD(T)": -23.1, "ωB97M-V in C-PCM": -20.4}, "energy_without_thermal_terms_by_ωB97M-V_kJ_per_mol": -16.1}, "other_saddles_or_held_points": {"about": "These are the structures' own B3LYP-D4 energies, with no thermal terms, above the reactants' complex. None is on the paths above.", "list": [{"between": ["the products' complex", "intermediate 1"], "is_a_saddle": true, "energy_kJ_per_mol": 43.8, "changing_bonds_ang": ["Si–O 1.91", "O–H 1.20", "O–H 1.23"]}, {"between": ["the reactants' complex", "intermediate 2"], "is_a_saddle": true, "energy_kJ_per_mol": 51.9, "changing_bonds_ang": ["Si–F 2.23", "O–H 1.55", "F–H 1.25", "O–H 1.03", "O–H 1.11", "O–H 1.03", "O–H 1.53"]}]}, "starts_in_the_search": 10940, "series": ["Si–OSiH₃, with F or OSiH₃ on the centre, in which what changes is the number of OSiH₃ groups on the centre", "Si(OSiH₃)₂R–OSiH₃, in which what changes is the group R on the centre", "Si(OSiH₃)₂F–OSiH₃ with each etchant"], "structures_ang": {"the separate cluster": ["F -1.086 2.367 -0.563", "Si -0.433 0.937 -0.238", "O 0.934 1.213 0.558", "Si 2.558 0.988 0.772", "O -1.490 0.125 0.658", "Si -1.911 -0.629 2.069", "O -0.168 0.209 -1.644", "Si -0.313 -1.086 -2.662", "H 3.202 2.317 0.859", "H 2.765 0.236 2.030", "H 3.104 0.226 -0.376", "H -2.403 -1.984 1.737", "H -2.980 0.158 2.723", "H -0.724 -0.715 2.952", "H 1.004 -1.755 -2.765", "H -0.735 -0.583 -3.988", "H -1.322 -2.026 -2.122"], "the reactants' complex": ["F -1.449 -1.282 3.253", "Si -0.736 -1.125 1.819", "O -1.845 -1.526 0.737", "Si -2.396 -2.111 -0.706", "O -0.342 0.445 1.696", "Si 0.994 1.445 1.696", "O 0.547 -2.081 1.856", "Si 1.766 -3.000 1.224", "F 0.868 3.310 -2.347", "Cl 0.864 -0.725 -1.359", "O -2.313 1.870 0.148", "O 2.632 1.742 -1.941", "O -0.986 1.512 -1.968", "H -3.742 -2.674 -0.448", "H -1.500 -3.177 -1.203", "H -2.504 -1.011 -1.686", "H 1.000 2.185 2.979", "H 2.227 0.641 1.570", "H 0.849 2.388 0.571", "H 1.286 -3.744 0.040", "H 2.920 -2.143 0.880", "H 2.161 -3.958 2.284", "H -0.370 2.287 -2.109", "H 3.158 1.979 -1.160", "H -1.795 1.377 0.816", "H -3.177 1.429 0.112", "H 2.165 0.895 -1.707", "H 1.667 2.664 -2.158", "H -1.561 1.681 -1.112", "H -0.388 0.708 -1.774"], "saddle 1": ["F 1.553 -1.829 -1.345", "Si 0.671 -1.132 -0.145", "O -0.781 -1.255 -0.885", "Si -2.376 -1.315 -0.410", "O 1.384 0.357 -0.198", "Si 2.428 1.190 0.804", "O 1.092 -2.135 1.056", "Si 0.857 -2.352 2.681", "F -0.508 -0.239 1.412", "Cl -1.781 3.262 -1.099", "O 0.425 1.748 -2.328", "O -1.311 1.993 1.552", "O -0.590 -0.205 -3.561", "H -3.105 -1.860 -1.579", "H -2.540 -2.224 0.744", "H -2.897 0.032 -0.102", "H 3.180 2.126 -0.059", "H 1.662 1.939 1.823", "H 3.339 0.224 1.459", "H -0.557 -2.664 2.981", "H 1.699 -3.513 3.054", "H 1.306 -1.166 3.444", "H -0.925 0.969 1.464", "H -0.349 2.288 -1.929", "H 0.012 0.988 -2.919", "H 0.858 1.282 -1.560", "H -0.649 2.535 2.018", "H -1.449 2.412 0.635", "H 0.011 -0.628 -4.197", "H -0.661 -0.828 -2.809"], "intermediate 1": ["F 0.303 2.209 0.437", "Si 0.541 0.495 0.639", "O -1.113 0.325 0.934", "Si -2.253 1.504 1.265", "O 1.054 0.400 -0.967", "Si 1.459 1.637 -2.020", "O 1.610 0.776 1.868", "Si 2.217 2.121 2.606", "F 0.736 -1.174 0.796", "Cl -2.408 -1.239 -2.824", "O 0.426 -1.831 -2.154", "O -2.115 -1.916 0.062", "O -0.103 -3.571 -0.263", "H -1.817 2.340 2.404", "H -3.479 0.758 1.632", "H -2.529 2.339 0.075", "H 2.003 0.954 -3.216", "H 2.497 2.505 -1.424", "H 0.271 2.427 -2.408", "H 3.154 1.646 3.652", "H 2.957 2.974 1.646", "H 1.141 2.914 3.247", "H 0.536 -3.496 0.467", "H 0.742 -0.995 -1.661", "H -0.519 -1.624 -2.479", "H 0.323 -2.569 -1.469", "H -1.704 -1.079 0.475", "H -2.314 -1.685 -0.912", "H -0.221 -4.520 -0.437", "H -1.396 -2.627 0.033"], "saddle 2": ["F -0.368 1.548 -0.953", "Si -0.116 -0.046 -0.727", "O -0.795 -1.208 -1.669", "Si -0.380 -2.167 -2.951", "O 0.823 -0.462 0.590", "Si 0.557 -1.546 1.834", "O -1.621 -0.074 0.297", "Si -2.998 -0.989 -0.004", "F 1.264 0.067 -1.732", "Cl 0.762 3.265 2.474", "O -1.746 1.638 2.005", "O 3.075 2.090 -1.263", "O 2.632 1.425 1.129", "H -0.175 -1.347 -4.168", "H 0.853 -2.930 -2.645", "H -1.508 -3.101 -3.162", "H 1.894 -1.921 2.344", "H -0.151 -2.732 1.305", "H -0.234 -0.915 2.912", "H -3.592 -0.650 -1.315", "H -3.936 -0.602 1.077", "H -2.705 -2.433 0.090", "H 3.978 1.912 -1.574", "H -0.885 2.149 2.125", "H -2.422 2.294 1.761", "H -1.681 0.813 1.160", "H 2.514 1.389 -1.658", "H 2.892 1.782 0.182", "H 2.027 2.112 1.588", "H 2.041 0.637 0.946"], "intermediate 2": ["F 1.951 -1.135 0.454", "Si 0.855 -0.074 -0.210", "O 0.311 0.484 1.237", "Si -0.077 1.984 1.855", "O 1.940 0.779 -1.083", "Si 3.578 0.868 -1.313", "O -0.452 1.080 -1.082", "Si -0.128 2.198 -2.321", "F 0.028 -1.286 -0.911", "Cl -3.242 0.364 -0.555", "O -2.691 -2.062 1.122", "O -1.507 -3.629 -0.523", "O -0.890 -1.481 2.828", "H 0.731 3.016 1.167", "H -1.518 2.254 1.672", "H 0.254 1.942 3.295", "H 4.256 1.132 -0.023", "H 3.811 1.989 -2.250", "H 4.079 -0.397 -1.899", "H -1.462 2.719 -2.692", "H 0.497 1.513 -3.469", "H 0.723 3.278 -1.791", "H -1.116 -4.415 -0.107", "H -2.880 -1.227 0.582", "H -2.252 -2.736 0.479", "H -1.432 0.839 -0.908", "H -0.752 -3.068 -0.778", "H -0.334 -2.248 3.042", "H -1.976 -1.829 1.833", "H -0.305 -0.855 2.350"], "saddle 3": ["F 2.046 -1.285 0.578", "Si 1.010 -0.197 -0.062", "O 0.413 0.436 1.308", "Si -0.014 1.965 1.840", "O 1.999 0.682 -0.981", "Si 3.585 0.922 -1.403", "O -0.500 1.198 -1.013", "Si -0.148 2.235 -2.278", "F 0.080 -1.264 -0.823", "Cl -3.339 0.329 -0.603", "O -2.728 -2.082 1.030", "O -1.452 -3.670 -0.533", "O -1.057 -1.443 2.854", "H 0.766 2.982 1.104", "H -1.465 2.174 1.665", "H 0.330 1.996 3.278", "H 4.364 1.287 -0.198", "H 3.603 2.025 -2.386", "H 4.128 -0.317 -2.005", "H -1.425 2.858 -2.699", "H 0.442 1.492 -3.414", "H 0.791 3.270 -1.800", "H -1.118 -4.465 -0.086", "H -2.929 -1.249 0.482", "H -2.245 -2.747 0.414", "H -1.456 0.915 -0.886", "H -0.660 -3.149 -0.755", "H -0.557 -2.209 3.178", "H -2.062 -1.826 1.776", "H -0.399 -0.865 2.418"], "the products' complex": ["F 1.536 -2.455 0.571", "Si 1.988 -0.948 0.298", "O 1.260 0.059 1.292", "Si 1.081 0.804 2.762", "O 1.839 -0.587 -1.236", "Si 1.525 -0.216 -2.811", "O -1.067 -1.283 -0.266", "Si -1.313 -2.656 -1.173", "F 3.552 -0.966 0.651", "Cl -2.037 -1.294 2.567", "O 0.583 2.754 -0.691", "O -2.773 1.523 1.526", "O -1.501 1.226 -0.659", "H -0.131 1.643 2.710", "H 2.273 1.659 2.982", "H 0.995 -0.210 3.833", "H 1.953 -1.353 -3.655", "H 2.292 1.000 -3.160", "H 0.076 0.028 -2.974", "H -2.607 -2.574 -1.895", "H -1.311 -3.841 -0.285", "H -0.214 -2.746 -2.159", "H -2.351 2.181 2.101", "H -1.266 0.238 -0.605", "H 0.798 3.090 -1.576", "H -1.354 -1.314 0.698", "H -2.579 0.647 1.954", "H 1.413 2.385 -0.352", "H -2.012 1.427 0.220", "H -0.646 1.780 -0.670"]}, "run_times": ["search by a learned potential (OrbMol-v2) plus a model of solvation (30 atoms): 1,367 s on 32 vCPUs (Intel Xeon).", "convergence of saddles, with the descents to their ends, by B3LYP-D4 in C-PCM water, in PySCF, 5 runs (30 atoms): 596 to 1,139 s each on 16 vCPUs (AMD EPYC).", "relaxation of the lowest candidates by B3LYP-D4 in C-PCM water, in PySCF, 5 runs (30 atoms): 42 to 912 s each on 16 vCPUs (AMD EPYC, Intel Xeon).", "vibrations by B3LYP-D4 in C-PCM water, in PySCF, 7 runs (30 atoms): 767 to 1,032 s each on 32 vCPUs (AMD EPYC, Intel Xeon).", "search by a learned potential (OrbMol-v2) plus a model of solvation, 3 runs (13 to 17 atoms): 125 to 255 s each on 16 vCPUs (AMD EPYC, Intel Xeon).", "relaxation of the lowest candidates by B3LYP-D4 in C-PCM water, in PySCF (17 atoms): 213 s on 8 vCPUs (AMD EPYC).", "vibrations by B3LYP-D4 in C-PCM water, in PySCF, 2 runs (13 to 17 atoms): 110 to 227 s each on 16 vCPUs (AMD EPYC, Intel Xeon).", "relaxation of the lowest candidates by B3LYP-D4 in C-PCM water, in PySCF, 4 runs (2 to 13 atoms): 12 to 272 s each on 4 vCPUs (AMD EPYC).", "vibrations by B3LYP-D4 in C-PCM water, in PySCF, 3 runs (2 to 13 atoms): 7 to 166 s each on 4 vCPUs (AMD EPYC).", "search by a learned potential (OrbMol-v2) plus a model of solvation, 2 runs (2 to 6 atoms): 11 to 18 s each on 4 vCPUs (AMD EPYC).", "def2-TZVPD single points in PySCF, in four functionals in SMD water, and in ωB97M-V also in C-PCM and a vacuum, 7 runs (30 atoms): 667 to 1,119 s each on 8 vCPUs (AMD EPYC, Intel Xeon).", "def2-TZVPD single points in PySCF, in four functionals in SMD water, and in ωB97M-V also in C-PCM and a vacuum, 5 runs (2 to 17 atoms): 11 to 256 s each on 4 vCPUs (AMD EPYC)."]}